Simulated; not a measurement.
{"formula": "Pd7SnGe2", "space_group": "I4/mmm", "property": "orbital make-up of the electronic states", "method": {"name": "r²SCAN, with Löwdin's projections of the states", "program": "our DFT code", "known_error": "In our tests on 61 crystals, our DFT code and VASP agreed within 0.05 eV on a centre and 1 point on a share nine times in ten, but another choice of orbitals often changes a share by 10 to 60% of itself, and typically moves a centre by 0.1 eV, or by 0.3 for an early metal's d and 0.7 for a metal's p."}, "notes": ["Our DFT code projects the states on free atoms' orbitals, made orthogonal by Löwdin's method, and our own script averages over energy, so counts and shares are approximate.", "A shell's centre is the mean energy of the middle 80% of its filled states, over all its element's atoms, and its marks are the means around their 10% and 90% points. Its count includes its share of the bonds, so a formally empty shell has one too.", "Energies are from the Fermi level, and states are counted down to −12 eV, or −17 for Sn 5s, Sn 5p, Ge 4s and Ge 4p. A shell may have gaps between its marks, so its centre is a mean and needn't be a level. Weight in a distant band can pull a mark far out, and the centre too.", "Densities of states are of both spins, and are converged to about 5%, except beside narrow peaks and in dips. Those at the Fermi level are averaged over about 0.1 eV, so beside a steep edge they take in its tail.", "The rest of the states lies in shells that aren't named, such as most elements' outer s, or in no orbital, as between the atoms. Most metals' empty p shells aren't projected on, so their neighbours' counts and shares take in part of that weight.", "These states are calculated without spin–orbit coupling, which would split Sn 5p."], "values": {"filled_shells": {"Pd 4d": {"electrons_per_atom": 9.3, "centre_eV": -3.34, "lower_mark_eV": -5.3, "upper_mark_eV": -1.7}, "Sn 5s": {"electrons_per_atom": 1.4, "centre_eV": -8.03, "lower_mark_eV": -9.5, "upper_mark_eV": -1.5}, "Sn 5p": {"electrons_per_atom": 2.5, "centre_eV": -4.15, "lower_mark_eV": -6.0, "upper_mark_eV": -0.8}, "Ge 4s": {"electrons_per_atom": 1.4, "centre_eV": -9.61, "lower_mark_eV": -10.8, "upper_mark_eV": -2.7}, "Ge 4p": {"electrons_per_atom": 2.7, "centre_eV": -4.31, "lower_mark_eV": -6.1, "upper_mark_eV": -1.0}}, "states_at_the_fermi_level_per_eV_per_atom": 0.3, "mean_states_per_eV_per_atom_in_ranges_from_the_fermi_level": {"−1.5 to 0 eV": 0.46, "−0.3 to 0 eV": 0.32, "0 to 0.3 eV": 0.32, "0 to 1.5 eV": 0.38}, "shares_at_the_fermi_level_percent": {"Pd 4d": 43, "Ge 4p": 23, "Sn 5p": 13, "Ge 4s": 5, "Sn 5s": 2, "the rest": 14}, "states_at_the_fermi_level_per_eV_per_atom_of_its_element": {"Pd 4d": 0.18, "Sn 5s": 0.064, "Sn 5p": 0.4, "Ge 4s": 0.067, "Ge 4p": 0.34}}, "structure": {"cell": {"a": 4.028, "c": 19.969}, "sites": [["Pd", "2a", 0, 0, 0], ["Pd", "4d", 0, 0.5, 0.25], ["Pd", "8g", 0, 0.5, 0.1008], ["Sn", "2b", 0, 0, 0.5], ["Ge", "4e", 0, 0, 0.1737]], "relaxed_in": "r²SCAN", "starting_structure": "a calculated one from the Alexandria database"}, "ground_state": {"method": "r²SCAN", "program": "our DFT code", "energy_above_hull_meV_per_atom": 30, "magnetic_order": "none"}, "notes_on_the_results": {"notes": ["Within 1.5 eV of the Fermi level the density of states, per eV and atom and averaged over about 0.1 eV, is highest (0.99) at −1.35 eV. Within 1.5 eV of the Fermi level it is lowest (0.22) at −0.50 eV."]}, "run_times": {"this_property": ["Our DFT code, r²SCAN single point with density of states (10 atoms, 9×9×9 k-mesh, 17×17×17 k-mesh for the density of states): 30 s on 16 vCPUs (AMD EPYC)."]}}